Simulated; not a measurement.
{"formula": "C6H12Cl2GeSe2", "space_group": "Cmc2_1", "property": "spin–orbit splittings at the band edges", "method": {"name": "r²SCAN with spin–orbit coupling", "program": "dft", "known_error": "In our tests on 11 semiconductors with no atom heavier than tellurium, r²SCAN's split-off energies were typically 5% under the measured ones (in Carrier and Wei, arXiv:cond-mat/0403409), while its gaps are usually too narrow, and its spin splittings have had only one test against measurement (Sakano et al., arXiv:1205.3005)."}, "notes": ["The bands, and so the gap, were made self-consistent with spin–orbit coupling, with no atom moved.", "Coordinates of k are in the reciprocal axes of the conventional cell.", "The remaining notes are on the crystal's structure and ground state.", "The gap in r²SCAN+rVV10 is typically 20 to 30% too narrow, by our tests."], "values": {"r²SCAN_gap_without_the_coupling_eV": 2.72, "r²SCAN_gap_with_the_coupling_eV": 2.7, "valence_top_at": "near k = (0.5, 0, 0)", "conduction_bottom_at": "near k = (0, 0.83, 0)", "valence_spin_splitting_meV": 6, "conduction_spin_splitting_meV": 22, "conduction_spin_splitting_coefficient_α_eV_Å": 0.13}, "structure": {"cell": {"a": 8.985, "b": 11.466, "c": 10.561}, "sites": [["Ge", "4a", 0, 0.0764, -0.003], ["C", "4a", 0, 0.2236, 0.5844], ["C", "4a", 0, 0.4255, 0.2939], ["C", "8b", 0.1446, 0.3796, 0.3491], ["C", "8b", 0.1447, 0.2846, 0.6169], ["H", "4a", 0, 0.1423, 0.6398], ["H", "4a", 0, 0.1959, 0.4852], ["H", "4a", 0, 0.4017, 0.1932], ["H", "4a", 0, 0.4791, 0.7974], ["H", "8b", 0.1504, 0.2845, 0.3481], ["H", "8b", 0.1475, 0.3112, 0.716], ["H", "8b", 0.2394, 0.2274, 0.5983], ["H", "8b", 0.2389, 0.413, 0.2948], ["Se", "8b", 0.1866, 0.4297, 0.5239], ["Cl", "4a", 0, 0.0931, 0.2169], ["Cl", "4a", 0, 0.2727, 0.9522]], "relaxed_in": "r²SCAN+rVV10", "starting_structure": "a measured one from the Crystallography Open Database"}, "ground_state": {"method": "r²SCAN+rVV10", "program": "dft", "energy_above_hull_meV_per_atom": 98, "magnetic_order": "none"}, "notes_on_the_results": {"notes": ["Without the coupling, neither edge is a threefold level that lies clear of the other bands, so no split-off energy is given.", "Spins at the valence edge: the band's two branches lie 6.0 meV apart. The edge is a valley away from the k-points at which time reversal makes them meet, so it has no linear coefficient.", "Spins at the conduction edge: the band's two branches lie 22 meV apart. The edge lies 0.091 Å⁻¹ from the zone-boundary point k = (0, 1, 0), where time reversal makes them meet, and 9.0 meV lower than the band there. Near that point they part by 2αk, with a linear coefficient α of 0.13 eV Å along [0 1 0], 0.10 along [1 0 0], and next to nothing at right angles to both. The spins circle round the point at right angles to k, in Rashba's pattern. Their component along any one axis makes up at most 63% of their squared length, with each direction of k weighted by its splitting squared. Rashba's pattern makes up 98% of the spins' squared length, with the same weights."]}, "run_times": {"this_property": ["r²SCAN single point (46 atoms, 24 k-points): 29 s on 4 vCPUs (AMD EPYC).", "r²SCAN single point (46 atoms, 96 k-points): 24 s on 16 vCPUs (AMD EPYC).", "r²SCAN single point with band energies, 3 runs (46 atoms, 24 k-points): from 18 s (bands at 9 k-points) to 25 s (bands at 43 k-points) on 16 vCPUs (AMD EPYC), summing to 62 s.", "r²SCAN+SOC single point with band energies (46 atoms, 24 k-points, with a search for the band edges over many further k-points): 1.8 min on 16 vCPUs (AMD EPYC).", "Together these used 54 vCPU-minutes."]}}